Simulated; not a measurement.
{"formula": "ZrFe3B2", "space_group": "P6/mmm", "property": "magnetic moments under pressure", "method": {"name": "r²SCAN, from cells of slightly less and more volume with the shape and atoms relaxed, at 0 K", "program": "dft", "known_error": "In our tests of r²SCAN on three strongly magnetic metals, the net moment's fall with pressure was within 12% of the measured one in two of them, but three times too small in YFe₂, and in 29 crystals whose d ln m/d ln V was 1 or more, another meta-GGA found no magnetic order in half, and typically differed by a factor of two in the rest."}, "notes": ["The remaining notes are on the crystal's structure and ground state.", "r²SCAN puts the magnetic metals Cr, Fe and Co too low in energy beside many of their compounds, so one that has been made can seem unstable, most of all where that element is among its competing phases.", "r²SCAN can give a metal moments that are too large, or that the real one lacks, and can choose the wrong order."], "caution": "The crystal's structure or ground state is in some doubt; see the notes after the results.", "values": {"log_moment_slope_with_log_volume": 2.92, "hydrostatic_bulk_modulus_GPa": 182}, "structure": {"cell": {"a": 4.828, "c": 3.192}, "sites": [["Zr", "1a", 0, 0, 0], ["Fe", "3g", 0.5, 0, 0.5], ["B", "2c", "1/3", "2/3", 0]], "relaxed_in": "r²SCAN", "starting_structure": "a calculated one, made by putting other elements into a structure from the Materials Project or the Crystallography Open Database and relaxing it with the learned potential PET-OMat"}, "ground_state": {"method": "r²SCAN", "program": "dft", "energy_above_hull_meV_per_atom": 223, "magnetic_order": "antiferromagnetic"}, "notes_on_the_results": {"notes": ["With 2% less and more volume (steps of 0.02 in ln V), and the shape and atoms relaxed, in the same magnetic order, the pressure changes by +4.07 and −3.19 GPa, which is a bulk modulus of 182 GPa. Each 1% of volume changes a by 0.38% and c by 0.24%.", "The integral of the spin density's size, which is 1.06 μB per atom, changes by −5.01% when squeezed and by +6.69% when stretched, so d ln m/d ln V is 2.92.", "The remaining notes are on the crystal's structure and ground state.", "Another structure of this formula, one built by analogy in space group R-3m, lies 24 meV per atom below the crystal."]}, "run_times": {"this_property": ["r²SCAN relaxation in a fixed cell, 7 runs (12 atoms, 800 k-points, spin-polarised, 1 step): 13 to 23 s each on 16 vCPUs (AMD EPYC), summing to 1.9 min."]}}